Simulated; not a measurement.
{"formula": "CuSO4·5H2O", "space_group": "P-1", "property": "relaxed structure and ground state", "method": {"name": "MS2", "program": "VASP 6.6.1", "in_general": "The crystal is relaxed with density functional theory in VASP, a plane-wave PAW code, using MS2, a meta-GGA functional, with spin. DFT starts from a learned potential's guess (PET-MAD or PET-OMat) where that lies near the starting structure, and from the starting structure too where the guess goes far. A few collinear magnetic orders are tried wherever a moment survives, and the relaxation keeps the starting symmetry unless such an order lowers it. All this is at 0 K, for perfectly ordered crystals, without zero-point energy, spin–orbit coupling, a Hubbard U or long-range dispersion forces. VASP gives the energies, forces and stresses, and our own optimiser moves the atoms and the cell, with the stress corrected for the finite cutoff. In our tests, runs on one structure settled in states up to 0.17 eV per atom apart, and volumes were up to 8% too small."}, "structure": {"cell": {"a": 5.978, "b": 6.063, "c": 10.86, "alpha": 77.59, "beta": 82.12, "gamma": 73.01}, "sites": [["Cu", "1a", 0, 0, 0], ["Cu", "1g", 0, 0.5, 0.5], ["H", "2i", 0.0547, 0.2097, 0.7019], ["H", "2i", 0.1216, 0.3033, 0.0938], ["H", "2i", 0.1559, 0.645, 0.8844], ["H", "2i", 0.2351, 0.7786, 0.5106], ["H", "2i", 0.2458, 0.6046, 0.6421], ["H", "2i", 0.316, 0.8913, 0.3075], ["H", "2i", 0.3084, 0.1762, 0.6282], ["H", "2i", 0.3444, 0.0891, 0.3696], ["H", "2i", 0.3301, 0.1867, 0.8716], ["H", "2i", 0.4184, 0.9047, 0.8847], ["S", "2i", 0.3846, 0.5032, 0.218], ["O", "2i", 0.0162, 0.7278, 0.9318], ["O", "2i", 0.1446, 0.6891, 0.574], ["O", "2i", 0.1393, 0.2115, 0.6183], ["O", "2i", 0.2187, 0.7398, 0.189], ["O", "2i", 0.2821, 0.0407, 0.892], ["O", "2i", 0.3357, 0.3932, 0.3503], ["O", "2i", 0.3693, 0.353, 0.1302], ["O", "2i", 0.3837, 0.9182, 0.3777], ["O", "2i", 0.3713, 0.4695, 0.7971]], "relaxed_in": "MS2", "starting_structure": "a calculated one from the Materials Project", "before_relaxation": {"space_group": "P-1", "cell": {"a": 5.971, "b": 6.057, "c": 10.837, "alpha": 77.61, "beta": 82.36, "gamma": 72.98}, "sites": [["Cu", "1a", 0, 0, 0], ["Cu", "1g", 0, 0.5, 0.5], ["H", "2i", 0.0646, 0.2029, 0.7028], ["H", "2i", 0.1204, 0.3038, 0.0991], ["H", "2i", 0.1644, 0.6391, 0.8808], ["H", "2i", 0.2358, 0.7827, 0.5094], ["H", "2i", 0.2543, 0.6005, 0.6419], ["H", "2i", 0.3062, 0.9056, 0.3048], ["H", "2i", 0.3226, 0.1673, 0.6273], ["H", "2i", 0.3368, 0.1042, 0.3695], ["H", "2i", 0.3431, 0.1832, 0.8766], ["H", "2i", 0.4307, 0.8949, 0.8927], ["S", "2i", 0.3771, 0.5081, 0.215], ["O", "2i", 0.0192, 0.7419, 0.9169], ["O", "2i", 0.1484, 0.6884, 0.5745], ["O", "2i", 0.1497, 0.2063, 0.6179], ["O", "2i", 0.2046, 0.7436, 0.1898], ["O", "2i", 0.2965, 0.0344, 0.9039], ["O", "2i", 0.3361, 0.3913, 0.3482], ["O", "2i", 0.3619, 0.3593, 0.1246], ["O", "2i", 0.3739, 0.93, 0.3772], ["O", "2i", 0.3785, 0.4588, 0.8023]]}}, "values": {"volume_Å3_per_atom": 8.73, "density_g_per_cm3": 2.26, "formation_energy_eV_per_atom": -1.032, "band_gap_eV": 1.78, "least_direct_gap_eV": 1.8, "magnetic_order": "ferromagnetic", "net_spin_moment_μB_per_formula_unit": 1.0, "largest_atomic_spin_moment_μB": 0.77}, "measured": ["Measured at an unlisted temperature: a = 5.986 Å, b = 6.141 Å, c = 10.736 Å, α = 77.33°, β = 82.27° and γ = 72.57° (Bacon and Titterton, Zeitschrift für Kristallographie, 1975; COD 9008253). The relaxed volume is the same. In the measured cell, the relaxed fractional coordinates put every atom within 0.19 Å of its measured place."], "notes_on_the_results": {"notes": ["Relaxed CuSO₄·5H₂O: space group P-1, 42 atoms in the primitive cell, 8.73 Å³ per atom, 2.26 g/cm³", "Neighbours: Cu1 has 6 O (2 at 1.92, 2 at 1.96 and 2 at 2.56 Å). Cu2 has 6 O (4 at 1.97 and 2 at 2.43 Å) [CuO₆ octahedron, uneven bonds, angles 87 to 93°]. H1, H4, H5, H6, H7, H8 and H9 have 1 O at 0.97 to 0.99 Å, and face 1 O at 1.76 to 1.97 Å (O–H···O 153 to 170°). H2, H3 and H10 have 1 O at 0.98 Å, and face 1 O at 1.71 to 1.73 Å (O–H···O 170 to 177°). S has 4 O (3 at 1.48 and 1 at 1.50 Å). O1, O2, O3 and O5 have 2 H at 0.98 to 0.99 Å (107 to 111° apart) and 1 Cu at 1.92 to 1.97 Å. O4 and O6 have 1 S at 1.48 Å and 1 Cu at 2.43 to 2.56 Å (S–O–Cu 131 to 137°). O7 and O9 have 1 S at 1.48 to 1.50 Å. O8 has 2 H at 0.97 and 0.98 Å (106° apart).", "The strongest bonds, judged by their lengths, form separate CuH₈S₂O₁₂, CuO₄H₈ and H₂O groups, and the shortest contact between those is H–O at 1.71 Å. Between atoms other than H it is Cu–O at 2.56 Å.", "DFT ends in this structure both from the starting structure and from a learned potential's guess.", "Formation energy: −1.032 eV per atom, from fcc Cu (space group Fm-3m), H₂ molecules, orthorhombic S₈ (space group Fddd) and O₂ molecules.", "Magnetism: undecided, since a doubled cell would be over our limit of 80 atoms, and so spins that are one cell apart couldn't be opposed, as in Cu–Cu pairs at 5.98 Å and Cu–Cu pairs at 6.06 Å. The results here are for the lowest order that was found without doubling the cell, which is ferromagnetic, with a net moment of 1.00 μB per formula unit (μ₀M = 0.064 T). There too, the lowest states are too close to rank with confidence. The moments within atomic spheres, whose radii are about 0.4 of each atom's shortest bond and so grow with it, are Cu1 0.77, Cu2 0.76 μB.", "This is the lowest state found from three collinear starts. On the structure relaxed from parallel spins, rougher runs with fewer k-points give the states these energies in meV per Cu, by the share of Cu1–Cu2 pairs that are opposed: parallel, 0; all at 5.62 Å, 0.0; no moments, +769. With each relaxed and with the full k-points, the best other state lies 0.1 meV per Cu higher. In the list, the state at +769 is a metal.", "Band gap (MS2): 1.78 eV, indirect, from the zone-boundary point k = (0, 0.5, 0.5) to the zone-boundary point k = (0.5, 0, 0). Both edges belong to the minority spin. The least direct gap within one spin is 1.80 eV, at the zone-boundary point k = (0.5, 0, 0). Here k is in the reciprocal axes of the conventional cell."]}, "run_times": {"this_calculation": ["The learned potential PET-MAD, first guess at the structure, which DFT may not use (42 atoms): 33 s on 4 vCPUs (AMD EPYC).", "VASP, MS2 single point, 4 runs (42 atoms, 18 k-points, spin-polarised, light settings): 5.5 to 7.5 min each on 16 vCPUs (AMD EPYC), summing to 25 min.", "VASP, MS2 single point (42 atoms, 18 k-points, light settings): 3.3 h on 4 vCPUs (AMD EPYC).", "The learned potential PET-OMat, finite-difference Hessian to precondition DFT's relaxation, 4 runs (42 atoms): 19 to 34 s each on 4 vCPUs, summing to 1.7 min.", "VASP, MS2 relaxation, 3 runs (42 atoms, spin-polarised): from 31 min (60 k-points, 3 steps) to 47 min (18 k-points, 9 steps) on 32 vCPUs, summing to 1.8 h.", "VASP, MS2 relaxation (42 atoms, 12 k-points, spin-polarised, 13 steps): 72 min on 16 vCPUs (AMD EPYC).", "VASP, MS2 single point with band energies (42 atoms, 60 k-points, bands at 175 k-points, spin-polarised): 1.8 h on 32 vCPUs (AMD EPYC).", "Together these used 154 vCPU-hours."]}}